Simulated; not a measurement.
{"formula": "MgGeO3", "space_group": "Cmcm", "property": "point defect", "of": {"defect": "Ge on Mg's site"}, "method": {"name": "DD-RSH-CAM supercell at one k-point, with the atoms held where r²SCAN left them after a search in PBEsol, and corrected for its size", "program": "VASP 6.6.1, with our DFT code for the band gap and the permittivities, and pydefect 0.10.1 for the correction", "known_error": "This sort of defect wasn't checked systematically, but donors' levels deeper than 0.1 eV were 0.4 eV from measured ones on average, and anion vacancies' 0.2 eV."}, "notes": ["Charges from +2 to 0 were calculated, in a supercell of 120 atoms whose images lie 10.9 Å apart. There, at one mean-value k-point, away from Γ, VASP relaxed twelve defect structures with PBEsol, and then, with r²SCAN, the best at each charge that the defect held. A relaxation stops, often at its first step in the second functional, once it is predicted to gain under 4 meV more in the first or 8 meV in the second, and that gain is counted. One that runs out of steps may have up to 50 meV left. The size correction (after Kumagai and Oba) uses a static permittivity of 11 to 36 by axis.", "Only the nearest neighbours are listed, so longer bonds may be left out.", "In our tests on nine oxides of Zn, Cd or main-group metals, DD-RSH-CAM's gap was always wider than the measured one, by 0.7 eV on average. So this gap may be too wide, and levels may lie nearer one edge or both than is given.", "The remaining notes are on the crystal's structure and ground state.", "The gap in r²SCAN is typically 20 to 30% too narrow, by our tests."], "caution": "Some of these results are doubtful; see the notes after them.", "values": {"host_band_gap_eV": 6.25, "stable_charges": [2, 0], "further_charges_may_be_stable": true, "transition_levels": [{"charges": "+2/0", "above_valence_band_eV": 4.01, "below_conduction_band_eV": 2.23}]}, "structure": {"cell": {"a": 2.809, "b": 9.342, "c": 6.931}, "sites": [["Mg", "4c", 0, 0.26, 0.25], ["Ge", "4a", 0, 0, 0], ["O", "4c", 0, 0.9169, 0.25], ["O", "8f", 0, 0.3691, 0.5599]], "relaxed_in": "r²SCAN", "starting_structure": "a calculated one from the Materials Project"}, "ground_state": {"method": "r²SCAN", "program": "our DFT code", "energy_above_hull_meV_per_atom": 140, "magnetic_order": "none"}, "notes_on_the_results": {"notes": ["VASP then ran DD-RSH-CAM on three of the defect's structures and on the perfect cell, with the atoms held. Those are the states that were stable in r²SCAN or might become so, and the hybrid hasn't tested any other charge. The valence-band top is the perfect cell's highest level, moved by r²SCAN's step from its k-point to the true top, and the gap of 6.2 eV is DD-RSH-CAM's by our DFT code. DD-RSH-CAM's share of exact exchange falls from 100% at short range to 27% at long range, which is the inverse of the crystal's electronic permittivity, and is half way between at 0.3 Å.", "As the Fermi level rises through the gap, the defect's charge goes from +2 to 0. (+2/0) lies 4.01 eV above the valence-band top and 2.23 eV below the conduction-band bottom. It takes more than one electron at once (negative U), and there the charge +1 lies 0.12 eV higher. No negative state was found to be stable in the gap.", "Counting from the valence-band top, the study from r²SCAN's energies, in HSE06's gap of 4.7 eV, has (+2/0) at 2.91 eV. That puts (+2/0) 1.82 eV below HSE06's conduction-band bottom.", "At a charge of +2, it has 5 O at 1.86 to 1.89 Å, where Mg had 8 O at 2.03 to 2.38 Å (of which 3 O are now 2.74 to 2.92 Å away), and lies 0.6 Å off the site. At a charge of 0, it has 8 O at 1.99 to 2.46 Å, where Mg had 8 O at 2.03 to 2.38 Å.", "At a charge of +2, DD-RSH-CAM leaves a force of 1.0 eV/Å, net of any in the perfect cell, on an atom, so that state might gain up to some tenths of an eV by relaxing.", "No run was made at a negative charge, since the search stops where PBEsol shows no level of the defect's own for more electrons, so such a state isn't ruled out.", "The remaining notes are on the crystal's structure and ground state.", "The crystal lies 140 meV per atom above another structure of this formula, a measured one (COD 9000963) in space group C2/c."]}, "run_times": {"this_property": ["Our DFT code, r²SCAN DFPT permittivity and Born charges with their ground state (10 atoms, 120 k-points, further k-points of its own for the field's response): 8 s on 16 vCPUs (AMD EPYC).", "Our DFT code, RPA@r²SCAN dielectric matrix at one q-point with its ground state (10 atoms, 6 k-points, 816 empty bands, 150 eV screening cutoff): 11 s on 4 vCPUs (AMD EPYC).", "Our DFT code, DD-RSH-CAM single point (10 atoms, 81 k-points): 13 s on 16 vCPUs (AMD EPYC).", "Our DFT code, DD-RSH-CAM's screened stand-in single point with band energies (10 atoms, 81 k-points, bands at 4 k-points): 46 s on 16 vCPUs (AMD EPYC).", "Our DFT code, r²SCAN single point (10 atoms, 120 k-points): 8 s on 4 vCPUs (AMD EPYC).", "Our DFT code, HSE06 single point with band energies (10 atoms, 81 k-points, bands at 4 k-points): 24 s on 16 vCPUs (AMD EPYC).", "Our DFT code, r²SCAN single point with band energies (10 atoms, 300 k-points, bands at 4 k-points): 18 s on 4 vCPUs (AMD EPYC).", "Our DFT code, r²SCAN DFPT Γ-point phonons, permittivity and Born charges with their ground state (10 atoms, 120 k-points, further k-points of its own for the field's response): 12 s on 16 vCPUs (AMD EPYC).", "pydefect, finite-size charge corrections, 11 runs: 2 to 3 s each on 4 vCPUs (AMD EPYC), summing to 26 s.", "Its runs, timed or not, include those on the perfect crystal, and the semilocal search for the defect's structures."]}}